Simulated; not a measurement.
{"series": "O₂ molecules in amorphous In–Zn oxide (In:Zn = 1:2)", "what_changes": "the site", "about": "These values are gathered from the members' own records, and the series may have further members that aren't given here. A pair of members is compared in the methods that have both. The methods disagree on it if two put it in opposite orders, each by more than any stated margin, and it's otherwise too close to tell if one is within that margin. Signs are counted likewise. A percentage is null where the mean size is within the margin. Agreement between methods doesn't show that they're right.", "quantities": [{"quantity": "the level (0/−2) from the conduction edge, in eV", "methods_and_checks": ["Plane-wave PAW DFT in our DFT code, in periodic amorphous cells of about 72 metal atoms that a learned potential quenched and r²SCAN relaxed. r²SCAN found the structures, and the hybrids are single points there. DD-PBE0 has 1/ε∞ of exact exchange, and HISS is a double range-separated hybrid. Each site is an O that was chosen beside its cell's widest void. \"HSE06, relaxed\" is no single point, but has each structure converged again in HSE06. At each charge DFT relaxed starting structures about the site. Where a first round of those gave a form of the wanted sort, with an even number of electrons, a learned potential proposed more. The lowest form of that sort was taken, which needn't be the lowest in the cell. Where hops were searched, it then settled, step by step, into any lower minimum that it reaches with its charge kept, either over less than 0.2 eV or, if that minimum is no hop away, by a way no higher than its lowest hop. The film wasn't annealed about it. The two added O stay bonded: as a molecule at 0, a superoxide at −1 and a peroxide at −2. Unlike other even forms, the molecule was relaxed with spin, as a triplet, and has to keep at least 1.4 of its spin of 2 on its own atoms. Two separate added O may lie lower, and so may the charge −4, as two oxide ions. The first starts lay within about 3.5 Å of the chosen O, and were followed wherever they relaxed to. No dispersion correction was added, which would lower a molecule's energy in the film. Its turning and rattling are treated as harmonic vibrations, which is crude in a wide void. A formation energy has the Fermi level at the same method's conduction edge, counts O from ½O₂ at rest, and has Kumagai and Oba's correction for a charge's images. A level (q/q′) is the Fermi level at which those charges' lowest forms tie. Unless they say otherwise, levels are counted from the same method's conduction edge in the perfect cell, with its atoms at rest, so a positive one is in the band. The valence edge is that cell's highest filled level, and a level under it means that the holes would rather be in the band. Two charges' forms may lie at different places, and what is calculated from both then includes the energy of that move. A site that has no such form, as one that traps nothing, has no value. At 30 sites of ten such defects in three compositions, r²SCAN's search was repeated with up to twice the starts and other random shakes. Of their 55 forms, 51 kept their energy within 0.05 eV. The other four differed by 0.3 to 0.5 eV (20 to 35% of r²SCAN's mean gap), two each way, so a search can miss a lower form. In cells four times as large, relaxed again in r²SCAN at the lower cutoff and with no new search, 55 formation energies moved by 0.13 eV, and 39 levels by 0.12 (root mean squares; both about 9% of that gap). Those of charged added O, of two holes and of two trapped electrons moved by up to 0.5. At the same structures, 16 r²SCAN levels differed in VASP by 0.04 eV, and 47 formation energies by 0.08 (root mean squares; 3 and 6% of that gap). From each method's conduction edge, 27 two-electron levels of added O, and of N, F or Cl in an O's place, lay on average 0.60 eV higher in r²SCAN than in the RPA with G₀W₀'s edge, and 0.42 higher in HSE06 (20 and 14% of G₀W₀'s gap). DD-PBE0's and HISS's differed from the RPA's by 2 and 4% of it (root mean squares). No energy or level of this defect in an amorphous film was compared with a measurement, so those and their trends with composition are unchecked. We found no sound measured energy of a peroxide of In, Ga or Zn. In crystals, the enthalpies of making Li₂O₂, SrO₂ and BaO₂ from their metals' oxides and O₂ were compared with measured ones, at 298 K and with r²SCAN's harmonic modes. HSE06's were too high by 0.29 eV for each added O (a root mean square; 49% of their size), which misses our bar of 0.2 eV, DD-PBE0's by 49%, HISS's by 41% and r²SCAN's by 27%. HSE06's changes between metals were off by 17% of the measured changes, within our bar of 50%. HSE06's gap of amorphous InGaZnO₄ is 21% under measured ones, and DD-PBE0's and HISS's are 8 to 9% over."], "members": [{"member": "cell 1, site 149", "r²SCAN": -0.45, "HSE06": -0.74, "DD-PBE0": -1.05, "HISS": -1.3, "HSE06, relaxed": -0.74}, {"member": "cell 2, site 121", "note": "Its charges' forms lie 6.6 Å apart. One of its forms is shallow in r²SCAN.", "r²SCAN": -0.16, "HSE06": -0.46, "DD-PBE0": -0.76, "HISS": -0.95, "HSE06, relaxed": -0.46}, {"member": "cell 3, site 130", "note": "One of its forms is shallow in r²SCAN.", "r²SCAN": -0.25, "HSE06": -0.52, "DD-PBE0": -0.82, "HISS": -1.02, "HSE06, relaxed": -0.52}, {"member": "cell 4, site 121", "note": "Its charges' forms lie 4.2 Å apart.", "r²SCAN": -0.45, "HSE06": -0.63, "DD-PBE0": -0.93, "HISS": -1.03, "HSE06, relaxed": -0.66}, {"member": "cell 5, site 106", "note": "Its charges' forms lie 5.7 Å apart. One of its forms is shallow in r²SCAN.", "r²SCAN": -0.15, "HSE06": -0.48, "DD-PBE0": -0.79, "HISS": -1.08, "HSE06, relaxed": -0.47}, {"member": "cell 6, site 150", "note": "Its charges' forms lie 5.4 Å apart.", "r²SCAN": -0.31, "HSE06": -0.51, "DD-PBE0": -0.82, "HISS": -0.96, "HSE06, relaxed": -0.54}, {"member": "cell 7, site 124", "note": "Its defect led to a lower form of the cell. Its charges' forms lie 4.8 Å apart.", "r²SCAN": -0.72, "HSE06": -1.07, "DD-PBE0": -1.37, "HISS": -1.68, "HSE06, relaxed": -1.06}], "agreement": {"margin": 0.05, "all methods": {"on_each_member's_sign": {"agree": 7, "disagree": 0}, "on_each_pair's_order": {"agree": 13, "disagree": 3, "too_close_to_tell": 5}}, "HSE06 against r²SCAN": {"on_each_member's_sign": {"agree": 7, "disagree": 0}, "on_each_pair's_order": {"agree": 15, "disagree": 0, "too_close_to_tell": 6}, "mean_difference": -0.274, "mean_absolute_difference_as_percent_of_the_mean_size": 77.1, "mean_absolute_difference_in_changes_between_members_as_percent_of_their_mean_size": 32.1}, "DD-PBE0 against r²SCAN": {"on_each_member's_sign": {"agree": 7, "disagree": 0}, "on_each_pair's_order": {"agree": 16, "disagree": 0, "too_close_to_tell": 5}, "mean_difference": -0.579, "mean_absolute_difference_as_percent_of_the_mean_size": 162.7, "mean_absolute_difference_in_changes_between_members_as_percent_of_their_mean_size": 32.1}, "HISS against r²SCAN": {"on_each_member's_sign": {"agree": 7, "disagree": 0}, "on_each_pair's_order": {"agree": 13, "disagree": 3, "too_close_to_tell": 5}, "mean_difference": -0.79, "mean_absolute_difference_as_percent_of_the_mean_size": 222.1, "mean_absolute_difference_in_changes_between_members_as_percent_of_their_mean_size": 71.5}, "HSE06, relaxed against r²SCAN": {"on_each_member's_sign": {"agree": 7, "disagree": 0}, "on_each_pair's_order": {"agree": 17, "disagree": 0, "too_close_to_tell": 4}, "mean_difference": -0.28, "mean_absolute_difference_as_percent_of_the_mean_size": 78.7, "mean_absolute_difference_in_changes_between_members_as_percent_of_their_mean_size": 24.1}}}, {"quantity": "the level (0/−1) from the conduction edge, in eV", "methods_and_checks": ["Plane-wave PAW DFT in our DFT code, in periodic amorphous cells of about 72 metal atoms that a learned potential quenched and r²SCAN relaxed. r²SCAN found the structures, and the hybrids are single points there. DD-PBE0 has 1/ε∞ of exact exchange, and HISS is a double range-separated hybrid. Each site is an O that was chosen beside its cell's widest void. \"HSE06, relaxed\" is no single point, but has each structure converged again in HSE06. At each charge DFT relaxed starting structures about the site. Where a first round of those gave a form of the wanted sort, with an even number of electrons, a learned potential proposed more. The lowest form of that sort was taken, which needn't be the lowest in the cell. Where hops were searched, it then settled, step by step, into any lower minimum that it reaches with its charge kept, either over less than 0.2 eV or, if that minimum is no hop away, by a way no higher than its lowest hop. The film wasn't annealed about it. The two added O stay bonded: as a molecule at 0, a superoxide at −1 and a peroxide at −2. Unlike other even forms, the molecule was relaxed with spin, as a triplet, and has to keep at least 1.4 of its spin of 2 on its own atoms. Two separate added O may lie lower, and so may the charge −4, as two oxide ions. The first starts lay within about 3.5 Å of the chosen O, and were followed wherever they relaxed to. No dispersion correction was added, which would lower a molecule's energy in the film. Its turning and rattling are treated as harmonic vibrations, which is crude in a wide void. A formation energy has the Fermi level at the same method's conduction edge, counts O from ½O₂ at rest, and has Kumagai and Oba's correction for a charge's images. A level (q/q′) is the Fermi level at which those charges' lowest forms tie. Unless they say otherwise, levels are counted from the same method's conduction edge in the perfect cell, with its atoms at rest, so a positive one is in the band. The valence edge is that cell's highest filled level, and a level under it means that the holes would rather be in the band. Two charges' forms may lie at different places, and what is calculated from both then includes the energy of that move. A site that has no such form, as one that traps nothing, has no value. At 30 sites of ten such defects in three compositions, r²SCAN's search was repeated with up to twice the starts and other random shakes. Of their 55 forms, 51 kept their energy within 0.05 eV. The other four differed by 0.3 to 0.5 eV (20 to 35% of r²SCAN's mean gap), two each way, so a search can miss a lower form. In cells four times as large, relaxed again in r²SCAN at the lower cutoff and with no new search, 55 formation energies moved by 0.13 eV, and 39 levels by 0.12 (root mean squares; both about 9% of that gap). Those of charged added O, of two holes and of two trapped electrons moved by up to 0.5. At the same structures, 16 r²SCAN levels differed in VASP by 0.04 eV, and 47 formation energies by 0.08 (root mean squares; 3 and 6% of that gap). From each method's conduction edge, 27 two-electron levels of added O, and of N, F or Cl in an O's place, lay on average 0.60 eV higher in r²SCAN than in the RPA with G₀W₀'s edge, and 0.42 higher in HSE06 (20 and 14% of G₀W₀'s gap). DD-PBE0's and HISS's differed from the RPA's by 2 and 4% of it (root mean squares). No energy or level of this defect in an amorphous film was compared with a measurement, so those and their trends with composition are unchecked. We found no sound measured energy of a peroxide of In, Ga or Zn. In crystals, the enthalpies of making Li₂O₂, SrO₂ and BaO₂ from their metals' oxides and O₂ were compared with measured ones, at 298 K and with r²SCAN's harmonic modes. HSE06's were too high by 0.29 eV for each added O (a root mean square; 49% of their size), which misses our bar of 0.2 eV, DD-PBE0's by 49%, HISS's by 41% and r²SCAN's by 27%. HSE06's changes between metals were off by 17% of the measured changes, within our bar of 50%. HSE06's gap of amorphous InGaZnO₄ is 21% under measured ones, and DD-PBE0's and HISS's are 8 to 9% over."], "members": [{"member": "cell 1, site 149", "r²SCAN": -0.48, "HSE06": -0.78, "DD-PBE0": -1.08, "HISS": -1.3, "HSE06, relaxed": -0.76}, {"member": "cell 2, site 121", "note": "Its charges' forms lie 6.5 Å apart.", "r²SCAN": -0.22, "HSE06": -0.67, "DD-PBE0": -0.98, "HISS": -1.29, "HSE06, relaxed": -0.66}, {"member": "cell 3, site 130", "r²SCAN": -0.62, "HSE06": -0.96, "DD-PBE0": -1.27, "HISS": -1.5, "HSE06, relaxed": -0.95}, {"member": "cell 4, site 121", "r²SCAN": -0.39, "HSE06": -0.54, "DD-PBE0": -0.84, "HISS": -0.92, "HSE06, relaxed": -0.58}, {"member": "cell 5, site 106", "note": "Its charges' forms lie 5.7 Å apart.", "r²SCAN": -0.54, "HSE06": -0.98, "DD-PBE0": -1.29, "HISS": -1.65, "HSE06, relaxed": -0.94}, {"member": "cell 6, site 150", "note": "Its charges' forms lie 5.5 Å apart.", "r²SCAN": -0.46, "HSE06": -0.66, "DD-PBE0": -0.97, "HISS": -1.16, "HSE06, relaxed": -0.69}, {"member": "cell 7, site 124", "note": "Its defect led to a lower form of the cell.", "r²SCAN": -1.2, "HSE06": -1.64, "DD-PBE0": -1.94, "HISS": -2.54, "HSE06, relaxed": -1.65}], "agreement": {"margin": 0.05, "all methods": {"on_each_member's_sign": {"agree": 7, "disagree": 0}, "on_each_pair's_order": {"agree": 16, "disagree": 3, "too_close_to_tell": 2}}, "HSE06 against r²SCAN": {"on_each_member's_sign": {"agree": 7, "disagree": 0}, "on_each_pair's_order": {"agree": 17, "disagree": 1, "too_close_to_tell": 3}, "mean_difference": -0.331, "mean_absolute_difference_as_percent_of_the_mean_size": 59.3, "mean_absolute_difference_in_changes_between_members_as_percent_of_their_mean_size": 43.7}, "DD-PBE0 against r²SCAN": {"on_each_member's_sign": {"agree": 7, "disagree": 0}, "on_each_pair's_order": {"agree": 17, "disagree": 1, "too_close_to_tell": 3}, "mean_difference": -0.637, "mean_absolute_difference_as_percent_of_the_mean_size": 114.1, "mean_absolute_difference_in_changes_between_members_as_percent_of_their_mean_size": 44.5}, "HISS against r²SCAN": {"on_each_member's_sign": {"agree": 7, "disagree": 0}, "on_each_pair's_order": {"agree": 16, "disagree": 3, "too_close_to_tell": 2}, "mean_difference": -0.921, "mean_absolute_difference_as_percent_of_the_mean_size": 165.0, "mean_absolute_difference_in_changes_between_members_as_percent_of_their_mean_size": 100.6}, "HSE06, relaxed against r²SCAN": {"on_each_member's_sign": {"agree": 7, "disagree": 0}, "on_each_pair's_order": {"agree": 17, "disagree": 1, "too_close_to_tell": 3}, "mean_difference": -0.331, "mean_absolute_difference_as_percent_of_the_mean_size": 59.3, "mean_absolute_difference_in_changes_between_members_as_percent_of_their_mean_size": 37.9}}}, {"quantity": "the level (−1/−2) from the conduction edge, in eV", "methods_and_checks": ["Plane-wave PAW DFT in our DFT code, in periodic amorphous cells of about 72 metal atoms that a learned potential quenched and r²SCAN relaxed. r²SCAN found the structures, and the hybrids are single points there. DD-PBE0 has 1/ε∞ of exact exchange, and HISS is a double range-separated hybrid. Each site is an O that was chosen beside its cell's widest void. \"HSE06, relaxed\" is no single point, but has each structure converged again in HSE06. At each charge DFT relaxed starting structures about the site. Where a first round of those gave a form of the wanted sort, with an even number of electrons, a learned potential proposed more. The lowest form of that sort was taken, which needn't be the lowest in the cell. Where hops were searched, it then settled, step by step, into any lower minimum that it reaches with its charge kept, either over less than 0.2 eV or, if that minimum is no hop away, by a way no higher than its lowest hop. The film wasn't annealed about it. The two added O stay bonded: as a molecule at 0, a superoxide at −1 and a peroxide at −2. Unlike other even forms, the molecule was relaxed with spin, as a triplet, and has to keep at least 1.4 of its spin of 2 on its own atoms. Two separate added O may lie lower, and so may the charge −4, as two oxide ions. The first starts lay within about 3.5 Å of the chosen O, and were followed wherever they relaxed to. No dispersion correction was added, which would lower a molecule's energy in the film. Its turning and rattling are treated as harmonic vibrations, which is crude in a wide void. A formation energy has the Fermi level at the same method's conduction edge, counts O from ½O₂ at rest, and has Kumagai and Oba's correction for a charge's images. A level (q/q′) is the Fermi level at which those charges' lowest forms tie. Unless they say otherwise, levels are counted from the same method's conduction edge in the perfect cell, with its atoms at rest, so a positive one is in the band. The valence edge is that cell's highest filled level, and a level under it means that the holes would rather be in the band. Two charges' forms may lie at different places, and what is calculated from both then includes the energy of that move. A site that has no such form, as one that traps nothing, has no value. At 30 sites of ten such defects in three compositions, r²SCAN's search was repeated with up to twice the starts and other random shakes. Of their 55 forms, 51 kept their energy within 0.05 eV. The other four differed by 0.3 to 0.5 eV (20 to 35% of r²SCAN's mean gap), two each way, so a search can miss a lower form. In cells four times as large, relaxed again in r²SCAN at the lower cutoff and with no new search, 55 formation energies moved by 0.13 eV, and 39 levels by 0.12 (root mean squares; both about 9% of that gap). Those of charged added O, of two holes and of two trapped electrons moved by up to 0.5. At the same structures, 16 r²SCAN levels differed in VASP by 0.04 eV, and 47 formation energies by 0.08 (root mean squares; 3 and 6% of that gap). From each method's conduction edge, 27 two-electron levels of added O, and of N, F or Cl in an O's place, lay on average 0.60 eV higher in r²SCAN than in the RPA with G₀W₀'s edge, and 0.42 higher in HSE06 (20 and 14% of G₀W₀'s gap). DD-PBE0's and HISS's differed from the RPA's by 2 and 4% of it (root mean squares). No energy or level of this defect in an amorphous film was compared with a measurement, so those and their trends with composition are unchecked. We found no sound measured energy of a peroxide of In, Ga or Zn. In crystals, the enthalpies of making Li₂O₂, SrO₂ and BaO₂ from their metals' oxides and O₂ were compared with measured ones, at 298 K and with r²SCAN's harmonic modes. HSE06's were too high by 0.29 eV for each added O (a root mean square; 49% of their size), which misses our bar of 0.2 eV, DD-PBE0's by 49%, HISS's by 41% and r²SCAN's by 27%. HSE06's changes between metals were off by 17% of the measured changes, within our bar of 50%. HSE06's gap of amorphous InGaZnO₄ is 21% under measured ones, and DD-PBE0's and HISS's are 8 to 9% over."], "members": [{"member": "cell 1, site 149", "r²SCAN": -0.43, "HSE06": -0.71, "DD-PBE0": -1.01, "HISS": -1.3, "HSE06, relaxed": -0.72}, {"member": "cell 2, site 121", "note": "One of its forms is shallow in r²SCAN.", "r²SCAN": -0.09, "HSE06": -0.24, "DD-PBE0": -0.55, "HISS": -0.62, "HSE06, relaxed": -0.26}, {"member": "cell 3, site 130", "note": "One of its forms is shallow in r²SCAN.", "r²SCAN": 0.12, "HSE06": -0.08, "DD-PBE0": -0.38, "HISS": -0.54, "HSE06, relaxed": -0.1}, {"member": "cell 4, site 121", "note": "Its charges' forms lie 3.0 Å apart.", "r²SCAN": -0.51, "HSE06": -0.72, "DD-PBE0": -1.02, "HISS": -1.14, "HSE06, relaxed": -0.73}, {"member": "cell 5, site 106", "note": "One of its forms is shallow in r²SCAN.", "r²SCAN": 0.23, "HSE06": 0.02, "DD-PBE0": -0.28, "HISS": -0.5, "HSE06, relaxed": 0.0}, {"member": "cell 6, site 150", "r²SCAN": -0.16, "HSE06": -0.37, "DD-PBE0": -0.68, "HISS": -0.76, "HSE06, relaxed": -0.39}, {"member": "cell 7, site 124", "note": "Its defect led to a lower form of the cell. Its charges' forms lie 4.9 Å apart.", "r²SCAN": -0.23, "HSE06": -0.49, "DD-PBE0": -0.79, "HISS": -0.82, "HSE06, relaxed": -0.47}], "agreement": {"margin": 0.05, "all methods": {"on_each_member's_sign": {"agree": 5, "disagree": 2}, "on_each_pair's_order": {"agree": 19, "disagree": 1, "too_close_to_tell": 1}}, "HSE06 against r²SCAN": {"on_each_member's_sign": {"agree": 5, "disagree": 1, "too_close_to_tell": 1}, "on_each_pair's_order": {"agree": 20, "disagree": 0, "too_close_to_tell": 1}, "mean_difference": -0.217, "mean_absolute_difference_as_percent_of_the_mean_size": 85.9, "mean_absolute_difference_in_changes_between_members_as_percent_of_their_mean_size": 14.7}, "DD-PBE0 against r²SCAN": {"on_each_member's_sign": {"agree": 5, "disagree": 2}, "on_each_pair's_order": {"agree": 20, "disagree": 0, "too_close_to_tell": 1}, "mean_difference": -0.52, "mean_absolute_difference_as_percent_of_the_mean_size": 205.6, "mean_absolute_difference_in_changes_between_members_as_percent_of_their_mean_size": 14.2}, "HISS against r²SCAN": {"on_each_member's_sign": {"agree": 5, "disagree": 2}, "on_each_pair's_order": {"agree": 19, "disagree": 1, "too_close_to_tell": 1}, "mean_difference": -0.659, "mean_absolute_difference_as_percent_of_the_mean_size": 260.5, "mean_absolute_difference_in_changes_between_members_as_percent_of_their_mean_size": 39.3}, "HSE06, relaxed against r²SCAN": {"on_each_member's_sign": {"agree": 5, "disagree": 1, "too_close_to_tell": 1}, "on_each_pair's_order": {"agree": 20, "disagree": 0, "too_close_to_tell": 1}, "mean_difference": -0.229, "mean_absolute_difference_as_percent_of_the_mean_size": 90.4, "mean_absolute_difference_in_changes_between_members_as_percent_of_their_mean_size": 11.8}}}, {"quantity": "the correlation energy U, which is the second electron's level less the first's, in eV", "methods_and_checks": ["Plane-wave PAW DFT in our DFT code, in periodic amorphous cells of about 72 metal atoms that a learned potential quenched and r²SCAN relaxed. r²SCAN found the structures, and the hybrids are single points there. DD-PBE0 has 1/ε∞ of exact exchange, and HISS is a double range-separated hybrid. Each site is an O that was chosen beside its cell's widest void. \"HSE06, relaxed\" is no single point, but has each structure converged again in HSE06. At each charge DFT relaxed starting structures about the site. Where a first round of those gave a form of the wanted sort, with an even number of electrons, a learned potential proposed more. The lowest form of that sort was taken, which needn't be the lowest in the cell. Where hops were searched, it then settled, step by step, into any lower minimum that it reaches with its charge kept, either over less than 0.2 eV or, if that minimum is no hop away, by a way no higher than its lowest hop. The film wasn't annealed about it. The two added O stay bonded: as a molecule at 0, a superoxide at −1 and a peroxide at −2. Unlike other even forms, the molecule was relaxed with spin, as a triplet, and has to keep at least 1.4 of its spin of 2 on its own atoms. Two separate added O may lie lower, and so may the charge −4, as two oxide ions. The first starts lay within about 3.5 Å of the chosen O, and were followed wherever they relaxed to. No dispersion correction was added, which would lower a molecule's energy in the film. Its turning and rattling are treated as harmonic vibrations, which is crude in a wide void. A formation energy has the Fermi level at the same method's conduction edge, counts O from ½O₂ at rest, and has Kumagai and Oba's correction for a charge's images. A level (q/q′) is the Fermi level at which those charges' lowest forms tie. Unless they say otherwise, levels are counted from the same method's conduction edge in the perfect cell, with its atoms at rest, so a positive one is in the band. The valence edge is that cell's highest filled level, and a level under it means that the holes would rather be in the band. Two charges' forms may lie at different places, and what is calculated from both then includes the energy of that move. A site that has no such form, as one that traps nothing, has no value. At 30 sites of ten such defects in three compositions, r²SCAN's search was repeated with up to twice the starts and other random shakes. Of their 55 forms, 51 kept their energy within 0.05 eV. The other four differed by 0.3 to 0.5 eV (20 to 35% of r²SCAN's mean gap), two each way, so a search can miss a lower form. In cells four times as large, relaxed again in r²SCAN at the lower cutoff and with no new search, 55 formation energies moved by 0.13 eV, and 39 levels by 0.12 (root mean squares; both about 9% of that gap). Those of charged added O, of two holes and of two trapped electrons moved by up to 0.5. At the same structures, 16 r²SCAN levels differed in VASP by 0.04 eV, and 47 formation energies by 0.08 (root mean squares; 3 and 6% of that gap). From each method's conduction edge, 27 two-electron levels of added O, and of N, F or Cl in an O's place, lay on average 0.60 eV higher in r²SCAN than in the RPA with G₀W₀'s edge, and 0.42 higher in HSE06 (20 and 14% of G₀W₀'s gap). DD-PBE0's and HISS's differed from the RPA's by 2 and 4% of it (root mean squares). No energy or level of this defect in an amorphous film was compared with a measurement, so those and their trends with composition are unchecked. We found no sound measured energy of a peroxide of In, Ga or Zn. In crystals, the enthalpies of making Li₂O₂, SrO₂ and BaO₂ from their metals' oxides and O₂ were compared with measured ones, at 298 K and with r²SCAN's harmonic modes. HSE06's were too high by 0.29 eV for each added O (a root mean square; 49% of their size), which misses our bar of 0.2 eV, DD-PBE0's by 49%, HISS's by 41% and r²SCAN's by 27%. HSE06's changes between metals were off by 17% of the measured changes, within our bar of 50%. HSE06's gap of amorphous InGaZnO₄ is 21% under measured ones, and DD-PBE0's and HISS's are 8 to 9% over."], "members": [{"member": "cell 1, site 149", "r²SCAN": 0.05, "HSE06": 0.07, "DD-PBE0": 0.07, "HISS": -0.01, "HSE06, relaxed": 0.03}, {"member": "cell 2, site 121", "note": "Its charges' forms lie up to 6.6 Å apart. One of its forms is shallow in r²SCAN.", "r²SCAN": 0.13, "HSE06": 0.43, "DD-PBE0": 0.43, "HISS": 0.68, "HSE06, relaxed": 0.4}, {"member": "cell 3, site 130", "note": "One of its forms is shallow in r²SCAN.", "r²SCAN": 0.75, "HSE06": 0.88, "DD-PBE0": 0.89, "HISS": 0.96, "HSE06, relaxed": 0.86}, {"member": "cell 4, site 121", "note": "Its charges' forms lie up to 4.2 Å apart.", "r²SCAN": -0.13, "HSE06": -0.18, "DD-PBE0": -0.18, "HISS": -0.22, "HSE06, relaxed": -0.15}, {"member": "cell 5, site 106", "note": "Its charges' forms lie up to 5.7 Å apart. One of its forms is shallow in r²SCAN.", "r²SCAN": 0.78, "HSE06": 1.0, "DD-PBE0": 1.01, "HISS": 1.15, "HSE06, relaxed": 0.94}, {"member": "cell 6, site 150", "note": "Its charges' forms lie up to 5.5 Å apart.", "r²SCAN": 0.31, "HSE06": 0.29, "DD-PBE0": 0.29, "HISS": 0.4, "HSE06, relaxed": 0.3}, {"member": "cell 7, site 124", "note": "Its defect led to a lower form of the cell. Its charges' forms lie up to 4.9 Å apart.", "r²SCAN": 0.97, "HSE06": 1.15, "DD-PBE0": 1.15, "HISS": 1.73, "HSE06, relaxed": 1.17}], "agreement": {"margin": 0.05, "all methods": {"on_each_member's_sign": {"agree": 6, "disagree": 0, "too_close_to_tell": 1}, "on_each_pair's_order": {"agree": 19, "disagree": 1, "too_close_to_tell": 1}}, "HSE06 against r²SCAN": {"on_each_member's_sign": {"agree": 6, "disagree": 0, "too_close_to_tell": 1}, "on_each_pair's_order": {"agree": 19, "disagree": 1, "too_close_to_tell": 1}, "mean_difference": 0.111, "mean_absolute_difference_as_percent_of_the_mean_size": 29.5, "mean_absolute_difference_in_changes_between_members_as_percent_of_their_mean_size": 31.4}, "DD-PBE0 against r²SCAN": {"on_each_member's_sign": {"agree": 6, "disagree": 0, "too_close_to_tell": 1}, "on_each_pair's_order": {"agree": 19, "disagree": 1, "too_close_to_tell": 1}, "mean_difference": 0.114, "mean_absolute_difference_as_percent_of_the_mean_size": 30.1, "mean_absolute_difference_in_changes_between_members_as_percent_of_their_mean_size": 31.8}, "HISS against r²SCAN": {"on_each_member's_sign": {"agree": 6, "disagree": 0, "too_close_to_tell": 1}, "on_each_pair's_order": {"agree": 19, "disagree": 1, "too_close_to_tell": 1}, "mean_difference": 0.261, "mean_absolute_difference_as_percent_of_the_mean_size": 68.3, "mean_absolute_difference_in_changes_between_members_as_percent_of_their_mean_size": 75.3}, "HSE06, relaxed against r²SCAN": {"on_each_member's_sign": {"agree": 6, "disagree": 0, "too_close_to_tell": 1}, "on_each_pair's_order": {"agree": 19, "disagree": 1, "too_close_to_tell": 1}, "mean_difference": 0.0986, "mean_absolute_difference_as_percent_of_the_mean_size": 25.3, "mean_absolute_difference_in_changes_between_members_as_percent_of_their_mean_size": 27.5}}}, {"quantity": "the formation energy at charge 0, in eV", "methods_and_checks": ["Plane-wave PAW DFT in our DFT code, in periodic amorphous cells of about 72 metal atoms that a learned potential quenched and r²SCAN relaxed. r²SCAN found the structures, and the hybrids are single points there. DD-PBE0 has 1/ε∞ of exact exchange, and HISS is a double range-separated hybrid. Each site is an O that was chosen beside its cell's widest void. \"HSE06, relaxed\" is no single point, but has each structure converged again in HSE06. At each charge DFT relaxed starting structures about the site. Where a first round of those gave a form of the wanted sort, with an even number of electrons, a learned potential proposed more. The lowest form of that sort was taken, which needn't be the lowest in the cell. Where hops were searched, it then settled, step by step, into any lower minimum that it reaches with its charge kept, either over less than 0.2 eV or, if that minimum is no hop away, by a way no higher than its lowest hop. The film wasn't annealed about it. The two added O stay bonded: as a molecule at 0, a superoxide at −1 and a peroxide at −2. Unlike other even forms, the molecule was relaxed with spin, as a triplet, and has to keep at least 1.4 of its spin of 2 on its own atoms. Two separate added O may lie lower, and so may the charge −4, as two oxide ions. The first starts lay within about 3.5 Å of the chosen O, and were followed wherever they relaxed to. No dispersion correction was added, which would lower a molecule's energy in the film. Its turning and rattling are treated as harmonic vibrations, which is crude in a wide void. A formation energy has the Fermi level at the same method's conduction edge, counts O from ½O₂ at rest, and has Kumagai and Oba's correction for a charge's images. A level (q/q′) is the Fermi level at which those charges' lowest forms tie. Unless they say otherwise, levels are counted from the same method's conduction edge in the perfect cell, with its atoms at rest, so a positive one is in the band. The valence edge is that cell's highest filled level, and a level under it means that the holes would rather be in the band. Two charges' forms may lie at different places, and what is calculated from both then includes the energy of that move. A site that has no such form, as one that traps nothing, has no value. At 30 sites of ten such defects in three compositions, r²SCAN's search was repeated with up to twice the starts and other random shakes. Of their 55 forms, 51 kept their energy within 0.05 eV. The other four differed by 0.3 to 0.5 eV (20 to 35% of r²SCAN's mean gap), two each way, so a search can miss a lower form. In cells four times as large, relaxed again in r²SCAN at the lower cutoff and with no new search, 55 formation energies moved by 0.13 eV, and 39 levels by 0.12 (root mean squares; both about 9% of that gap). Those of charged added O, of two holes and of two trapped electrons moved by up to 0.5. At the same structures, 16 r²SCAN levels differed in VASP by 0.04 eV, and 47 formation energies by 0.08 (root mean squares; 3 and 6% of that gap). From each method's conduction edge, 27 two-electron levels of added O, and of N, F or Cl in an O's place, lay on average 0.60 eV higher in r²SCAN than in the RPA with G₀W₀'s edge, and 0.42 higher in HSE06 (20 and 14% of G₀W₀'s gap). DD-PBE0's and HISS's differed from the RPA's by 2 and 4% of it (root mean squares). No energy or level of this defect in an amorphous film was compared with a measurement, so those and their trends with composition are unchecked. We found no sound measured energy of a peroxide of In, Ga or Zn. In crystals, the enthalpies of making Li₂O₂, SrO₂ and BaO₂ from their metals' oxides and O₂ were compared with measured ones, at 298 K and with r²SCAN's harmonic modes. HSE06's were too high by 0.29 eV for each added O (a root mean square; 49% of their size), which misses our bar of 0.2 eV, DD-PBE0's by 49%, HISS's by 41% and r²SCAN's by 27%. HSE06's changes between metals were off by 17% of the measured changes, within our bar of 50%. HSE06's gap of amorphous InGaZnO₄ is 21% under measured ones, and DD-PBE0's and HISS's are 8 to 9% over."], "members": [{"member": "cell 1, site 149", "r²SCAN": 1.23, "HSE06": 1.78, "DD-PBE0": 1.76, "HISS": 1.64, "HSE06, relaxed": 1.71}, {"member": "cell 2, site 121", "r²SCAN": 0.85, "HSE06": 1.52, "DD-PBE0": 1.51, "HISS": 1.44, "HSE06, relaxed": 1.47}, {"member": "cell 3, site 130", "r²SCAN": 0.69, "HSE06": 1.3, "DD-PBE0": 1.29, "HISS": 1.23, "HSE06, relaxed": 1.25}, {"member": "cell 4, site 121", "r²SCAN": 0.77, "HSE06": 1.26, "DD-PBE0": 1.25, "HISS": 1.16, "HSE06, relaxed": 1.27}, {"member": "cell 5, site 106", "r²SCAN": 0.84, "HSE06": 1.51, "DD-PBE0": 1.5, "HISS": 1.49, "HSE06, relaxed": 1.42}, {"member": "cell 6, site 150", "r²SCAN": 0.37, "HSE06": 0.84, "DD-PBE0": 0.83, "HISS": 0.77, "HSE06, relaxed": 0.83}, {"member": "cell 7, site 124", "note": "Its defect led to a lower form of the cell.", "r²SCAN": 1.75, "HSE06": 2.52, "DD-PBE0": 2.51, "HISS": 2.79, "HSE06, relaxed": 2.44}], "agreement": {"margin": 0.05, "all methods": {"on_each_member's_sign": {"agree": 7, "disagree": 0}, "on_each_pair's_order": {"agree": 19, "disagree": 1, "too_close_to_tell": 1}}, "HSE06 against r²SCAN": {"on_each_member's_sign": {"agree": 7, "disagree": 0}, "on_each_pair's_order": {"agree": 19, "disagree": 0, "too_close_to_tell": 2}, "mean_difference": 0.604, "mean_absolute_difference_as_percent_of_the_mean_size": 65.1, "mean_absolute_difference_in_changes_between_members_as_percent_of_their_mean_size": 26.0}, "DD-PBE0 against r²SCAN": {"on_each_member's_sign": {"agree": 7, "disagree": 0}, "on_each_pair's_order": {"agree": 19, "disagree": 0, "too_close_to_tell": 2}, "mean_difference": 0.593, "mean_absolute_difference_as_percent_of_the_mean_size": 63.8, "mean_absolute_difference_in_changes_between_members_as_percent_of_their_mean_size": 26.2}, "HISS against r²SCAN": {"on_each_member's_sign": {"agree": 7, "disagree": 0}, "on_each_pair's_order": {"agree": 19, "disagree": 1, "too_close_to_tell": 1}, "mean_difference": 0.574, "mean_absolute_difference_as_percent_of_the_mean_size": 61.8, "mean_absolute_difference_in_changes_between_members_as_percent_of_their_mean_size": 49.6}, "HSE06, relaxed against r²SCAN": {"on_each_member's_sign": {"agree": 7, "disagree": 0}, "on_each_pair's_order": {"agree": 19, "disagree": 0, "too_close_to_tell": 2}, "mean_difference": 0.556, "mean_absolute_difference_as_percent_of_the_mean_size": 59.8, "mean_absolute_difference_in_changes_between_members_as_percent_of_their_mean_size": 19.8}}}, {"quantity": "the formation energy at charge −1, in eV", "methods_and_checks": ["Plane-wave PAW DFT in our DFT code, in periodic amorphous cells of about 72 metal atoms that a learned potential quenched and r²SCAN relaxed. r²SCAN found the structures, and the hybrids are single points there. DD-PBE0 has 1/ε∞ of exact exchange, and HISS is a double range-separated hybrid. Each site is an O that was chosen beside its cell's widest void. \"HSE06, relaxed\" is no single point, but has each structure converged again in HSE06. At each charge DFT relaxed starting structures about the site. Where a first round of those gave a form of the wanted sort, with an even number of electrons, a learned potential proposed more. The lowest form of that sort was taken, which needn't be the lowest in the cell. Where hops were searched, it then settled, step by step, into any lower minimum that it reaches with its charge kept, either over less than 0.2 eV or, if that minimum is no hop away, by a way no higher than its lowest hop. The film wasn't annealed about it. The two added O stay bonded: as a molecule at 0, a superoxide at −1 and a peroxide at −2. Unlike other even forms, the molecule was relaxed with spin, as a triplet, and has to keep at least 1.4 of its spin of 2 on its own atoms. Two separate added O may lie lower, and so may the charge −4, as two oxide ions. The first starts lay within about 3.5 Å of the chosen O, and were followed wherever they relaxed to. No dispersion correction was added, which would lower a molecule's energy in the film. Its turning and rattling are treated as harmonic vibrations, which is crude in a wide void. A formation energy has the Fermi level at the same method's conduction edge, counts O from ½O₂ at rest, and has Kumagai and Oba's correction for a charge's images. A level (q/q′) is the Fermi level at which those charges' lowest forms tie. Unless they say otherwise, levels are counted from the same method's conduction edge in the perfect cell, with its atoms at rest, so a positive one is in the band. The valence edge is that cell's highest filled level, and a level under it means that the holes would rather be in the band. Two charges' forms may lie at different places, and what is calculated from both then includes the energy of that move. A site that has no such form, as one that traps nothing, has no value. At 30 sites of ten such defects in three compositions, r²SCAN's search was repeated with up to twice the starts and other random shakes. Of their 55 forms, 51 kept their energy within 0.05 eV. The other four differed by 0.3 to 0.5 eV (20 to 35% of r²SCAN's mean gap), two each way, so a search can miss a lower form. In cells four times as large, relaxed again in r²SCAN at the lower cutoff and with no new search, 55 formation energies moved by 0.13 eV, and 39 levels by 0.12 (root mean squares; both about 9% of that gap). Those of charged added O, of two holes and of two trapped electrons moved by up to 0.5. At the same structures, 16 r²SCAN levels differed in VASP by 0.04 eV, and 47 formation energies by 0.08 (root mean squares; 3 and 6% of that gap). From each method's conduction edge, 27 two-electron levels of added O, and of N, F or Cl in an O's place, lay on average 0.60 eV higher in r²SCAN than in the RPA with G₀W₀'s edge, and 0.42 higher in HSE06 (20 and 14% of G₀W₀'s gap). DD-PBE0's and HISS's differed from the RPA's by 2 and 4% of it (root mean squares). No energy or level of this defect in an amorphous film was compared with a measurement, so those and their trends with composition are unchecked. We found no sound measured energy of a peroxide of In, Ga or Zn. In crystals, the enthalpies of making Li₂O₂, SrO₂ and BaO₂ from their metals' oxides and O₂ were compared with measured ones, at 298 K and with r²SCAN's harmonic modes. HSE06's were too high by 0.29 eV for each added O (a root mean square; 49% of their size), which misses our bar of 0.2 eV, DD-PBE0's by 49%, HISS's by 41% and r²SCAN's by 27%. HSE06's changes between metals were off by 17% of the measured changes, within our bar of 50%. HSE06's gap of amorphous InGaZnO₄ is 21% under measured ones, and DD-PBE0's and HISS's are 8 to 9% over."], "members": [{"member": "cell 1, site 149", "r²SCAN": 0.75, "HSE06": 1.0, "DD-PBE0": 0.68, "HISS": 0.35, "HSE06, relaxed": 0.96}, {"member": "cell 2, site 121", "r²SCAN": 0.63, "HSE06": 0.85, "DD-PBE0": 0.53, "HISS": 0.14, "HSE06, relaxed": 0.81}, {"member": "cell 3, site 130", "r²SCAN": 0.06, "HSE06": 0.34, "DD-PBE0": 0.02, "HISS": -0.27, "HSE06, relaxed": 0.29}, {"member": "cell 4, site 121", "r²SCAN": 0.39, "HSE06": 0.73, "DD-PBE0": 0.41, "HISS": 0.24, "HSE06, relaxed": 0.68}, {"member": "cell 5, site 106", "r²SCAN": 0.3, "HSE06": 0.53, "DD-PBE0": 0.21, "HISS": -0.15, "HSE06, relaxed": 0.48}, {"member": "cell 6, site 150", "r²SCAN": -0.1, "HSE06": 0.19, "DD-PBE0": -0.14, "HISS": -0.39, "HSE06, relaxed": 0.14}, {"member": "cell 7, site 124", "note": "Its defect led to a lower form of the cell.", "r²SCAN": 0.55, "HSE06": 0.88, "DD-PBE0": 0.56, "HISS": 0.24, "HSE06, relaxed": 0.79}], "agreement": {"margin": 0.05, "all methods": {"on_each_member's_sign": {"agree": 4, "disagree": 3}, "on_each_pair's_order": {"agree": 18, "disagree": 2, "too_close_to_tell": 1}}, "HSE06 against r²SCAN": {"on_each_member's_sign": {"agree": 6, "disagree": 1}, "on_each_pair's_order": {"agree": 20, "disagree": 0, "too_close_to_tell": 1}, "mean_difference": 0.277, "mean_absolute_difference_as_percent_of_the_mean_size": 69.8, "mean_absolute_difference_in_changes_between_members_as_percent_of_their_mean_size": 15.2}, "DD-PBE0 against r²SCAN": {"on_each_member's_sign": {"agree": 6, "disagree": 0, "too_close_to_tell": 1}, "on_each_pair's_order": {"agree": 20, "disagree": 0, "too_close_to_tell": 1}, "mean_difference": -0.0443, "mean_absolute_difference_as_percent_of_the_mean_size": 13.3, "mean_absolute_difference_in_changes_between_members_as_percent_of_their_mean_size": 15.0}, "HISS against r²SCAN": {"on_each_member's_sign": {"agree": 5, "disagree": 2}, "on_each_pair's_order": {"agree": 18, "disagree": 2, "too_close_to_tell": 1}, "mean_difference": -0.346, "mean_absolute_difference_as_percent_of_the_mean_size": 87.1, "mean_absolute_difference_in_changes_between_members_as_percent_of_their_mean_size": 36.3}, "HSE06, relaxed against r²SCAN": {"on_each_member's_sign": {"agree": 6, "disagree": 1}, "on_each_pair's_order": {"agree": 20, "disagree": 0, "too_close_to_tell": 1}, "mean_difference": 0.224, "mean_absolute_difference_as_percent_of_the_mean_size": 56.5, "mean_absolute_difference_in_changes_between_members_as_percent_of_their_mean_size": 12.2}}}, {"quantity": "the formation energy at charge −2, in eV", "methods_and_checks": ["Plane-wave PAW DFT in our DFT code, in periodic amorphous cells of about 72 metal atoms that a learned potential quenched and r²SCAN relaxed. r²SCAN found the structures, and the hybrids are single points there. DD-PBE0 has 1/ε∞ of exact exchange, and HISS is a double range-separated hybrid. Each site is an O that was chosen beside its cell's widest void. \"HSE06, relaxed\" is no single point, but has each structure converged again in HSE06. At each charge DFT relaxed starting structures about the site. Where a first round of those gave a form of the wanted sort, with an even number of electrons, a learned potential proposed more. The lowest form of that sort was taken, which needn't be the lowest in the cell. Where hops were searched, it then settled, step by step, into any lower minimum that it reaches with its charge kept, either over less than 0.2 eV or, if that minimum is no hop away, by a way no higher than its lowest hop. The film wasn't annealed about it. The two added O stay bonded: as a molecule at 0, a superoxide at −1 and a peroxide at −2. Unlike other even forms, the molecule was relaxed with spin, as a triplet, and has to keep at least 1.4 of its spin of 2 on its own atoms. Two separate added O may lie lower, and so may the charge −4, as two oxide ions. The first starts lay within about 3.5 Å of the chosen O, and were followed wherever they relaxed to. No dispersion correction was added, which would lower a molecule's energy in the film. Its turning and rattling are treated as harmonic vibrations, which is crude in a wide void. A formation energy has the Fermi level at the same method's conduction edge, counts O from ½O₂ at rest, and has Kumagai and Oba's correction for a charge's images. A level (q/q′) is the Fermi level at which those charges' lowest forms tie. Unless they say otherwise, levels are counted from the same method's conduction edge in the perfect cell, with its atoms at rest, so a positive one is in the band. The valence edge is that cell's highest filled level, and a level under it means that the holes would rather be in the band. Two charges' forms may lie at different places, and what is calculated from both then includes the energy of that move. A site that has no such form, as one that traps nothing, has no value. At 30 sites of ten such defects in three compositions, r²SCAN's search was repeated with up to twice the starts and other random shakes. Of their 55 forms, 51 kept their energy within 0.05 eV. The other four differed by 0.3 to 0.5 eV (20 to 35% of r²SCAN's mean gap), two each way, so a search can miss a lower form. In cells four times as large, relaxed again in r²SCAN at the lower cutoff and with no new search, 55 formation energies moved by 0.13 eV, and 39 levels by 0.12 (root mean squares; both about 9% of that gap). Those of charged added O, of two holes and of two trapped electrons moved by up to 0.5. At the same structures, 16 r²SCAN levels differed in VASP by 0.04 eV, and 47 formation energies by 0.08 (root mean squares; 3 and 6% of that gap). From each method's conduction edge, 27 two-electron levels of added O, and of N, F or Cl in an O's place, lay on average 0.60 eV higher in r²SCAN than in the RPA with G₀W₀'s edge, and 0.42 higher in HSE06 (20 and 14% of G₀W₀'s gap). DD-PBE0's and HISS's differed from the RPA's by 2 and 4% of it (root mean squares). No energy or level of this defect in an amorphous film was compared with a measurement, so those and their trends with composition are unchecked. We found no sound measured energy of a peroxide of In, Ga or Zn. In crystals, the enthalpies of making Li₂O₂, SrO₂ and BaO₂ from their metals' oxides and O₂ were compared with measured ones, at 298 K and with r²SCAN's harmonic modes. HSE06's were too high by 0.29 eV for each added O (a root mean square; 49% of their size), which misses our bar of 0.2 eV, DD-PBE0's by 49%, HISS's by 41% and r²SCAN's by 27%. HSE06's changes between metals were off by 17% of the measured changes, within our bar of 50%. HSE06's gap of amorphous InGaZnO₄ is 21% under measured ones, and DD-PBE0's and HISS's are 8 to 9% over."], "members": [{"member": "cell 1, site 149", "r²SCAN": 0.32, "HSE06": 0.29, "DD-PBE0": -0.33, "HISS": -0.96, "HSE06, relaxed": 0.23}, {"member": "cell 2, site 121", "note": "One of its forms is shallow in r²SCAN.", "r²SCAN": 0.54, "HSE06": 0.61, "DD-PBE0": -0.02, "HISS": -0.47, "HSE06, relaxed": 0.54}, {"member": "cell 3, site 130", "note": "One of its forms is shallow in r²SCAN.", "r²SCAN": 0.19, "HSE06": 0.26, "DD-PBE0": -0.36, "HISS": -0.81, "HSE06, relaxed": 0.2}, {"member": "cell 4, site 121", "r²SCAN": -0.12, "HSE06": 0.01, "DD-PBE0": -0.61, "HISS": -0.9, "HSE06, relaxed": -0.05}, {"member": "cell 5, site 106", "note": "One of its forms is shallow in r²SCAN.", "r²SCAN": 0.54, "HSE06": 0.55, "DD-PBE0": -0.07, "HISS": -0.66, "HSE06, relaxed": 0.48}, {"member": "cell 6, site 150", "r²SCAN": -0.25, "HSE06": -0.19, "DD-PBE0": -0.81, "HISS": -1.15, "HSE06, relaxed": -0.26}, {"member": "cell 7, site 124", "note": "Its defect led to a lower form of the cell.", "r²SCAN": 0.32, "HSE06": 0.39, "DD-PBE0": -0.23, "HISS": -0.57, "HSE06, relaxed": 0.32}], "agreement": {"margin": 0.05, "all methods": {"on_each_member's_sign": {"agree": 1, "disagree": 5, "too_close_to_tell": 1}, "on_each_pair's_order": {"agree": 16, "disagree": 3, "too_close_to_tell": 2}}, "HSE06 against r²SCAN": {"on_each_member's_sign": {"agree": 6, "disagree": 0, "too_close_to_tell": 1}, "on_each_pair's_order": {"agree": 18, "disagree": 0, "too_close_to_tell": 3}, "mean_difference": 0.0543, "mean_absolute_difference_as_percent_of_the_mean_size": 19.3, "mean_absolute_difference_in_changes_between_members_as_percent_of_their_mean_size": 16.0}, "DD-PBE0 against r²SCAN": {"on_each_member's_sign": {"agree": 2, "disagree": 4, "too_close_to_tell": 1}, "on_each_pair's_order": {"agree": 18, "disagree": 0, "too_close_to_tell": 3}, "mean_difference": -0.567, "mean_absolute_difference_as_percent_of_the_mean_size": 174.1, "mean_absolute_difference_in_changes_between_members_as_percent_of_their_mean_size": 16.0}, "HISS against r²SCAN": {"on_each_member's_sign": {"agree": 2, "disagree": 5}, "on_each_pair's_order": {"agree": 16, "disagree": 3, "too_close_to_tell": 2}, "mean_difference": -1.01, "mean_absolute_difference_as_percent_of_the_mean_size": 309.6, "mean_absolute_difference_in_changes_between_members_as_percent_of_their_mean_size": 58.4}, "HSE06, relaxed against r²SCAN": {"on_each_member's_sign": {"agree": 6, "disagree": 0, "too_close_to_tell": 1}, "on_each_pair's_order": {"agree": 18, "disagree": 0, "too_close_to_tell": 3}, "mean_difference": -0.0114, "mean_absolute_difference_as_percent_of_the_mean_size": 10.5, "mean_absolute_difference_in_changes_between_members_as_percent_of_their_mean_size": 16.5}}}, {"quantity": "the barrier of the lowest hop found at charge 0 (O₂ moves to another place), in eV"}]}